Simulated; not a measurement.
{"material": "amorphous SiO₂/largely crystalline HfO₂ with an oxide layer of 75% Sr and 25% Ge", "family": "dipole layers between amorphous silica and largely crystalline hafnia", "design": {"dopant": "Ge", "codopant": "Sr", "share": 75}, "added_cations_1e14_per_cm2": {"Ge": 1.81, "Sr": 5.44}, "method": "Learned potentials made this structure. NEP89 quenched the two films, and PET-MAD relaxed them, and then, with every mass set to 25 u, melted the middle of the stack at 5000 K, held it at 3200 K for 4.5 ps, cooled it to 1400 K in 9 ps and then to 100 K, and relaxed it. r²SCAN at 500 eV (PAW, Γ point, dipole correction) then relaxed it for up to 12 steps, towards 0.12 eV/Å. Atoms tagged 0 stayed where the potentials put them, and those tagged 2 moved as one body. The undoped stacks' and crystalline oxides' values were calculated beforehand in the DFT code, with the same PAW files. A threshold shift is the vacuum step of a blank, which is the same stack with a layer of HfO₂, less this stack's.", "check_against_measurements": "This method missed its check: for six elements, differences between mean shifts were 0.32 V off, where 0.25 was allowed and predicting no change gives 0.44. That supports a large change's direction, and not its size. The other quantities are unchecked. No measured shift was compared for Ge. Measured with Sr alone, in other stacks: the most negative of five caps of unknown dose (Kirsch et al., Applied Physics Letters, 2008), whose shifts were 0.25 to 0.6 V in size (Sivasubramani et al., VLSI Symposium 2007).", "limits": "There is no silicon channel, gate metal or fixed charge, and the layer was put at the interface by hand. The potentials have no explicit long-range electrostatics. PET-MAD's energies favour large dipoles more than r²SCAN's do, so it probably exaggerates differences between layers. The slab's free faces can set its gap. The melt's height is fixed by an assumed volume for each oxide, which the added thickness mostly repeats.", "note": "This is one small glass. Its step scatters from glass to glass by 0.6 to 1.2 V, depending on the layer, so only the mean of many is a prediction. A state's shares are as the DFT code divides it among the atoms, and another division would give other shares.", "zero_of_the_shifts": "The blank only adds HfO₂ to HfO₂, which should shift nothing, yet its vacuum step lies 0.26 ± 0.05 V from that of the stack with no layer, for an unknown cause. So the zero of these shifts is unsure by about that much, and those from the blank were mostly more negative than the measured ones.", "threshold_shift_of_all_cells_V": {"mean": -0.923, "standard_error": 0.083, "cells": 128, "mean_from_the_stack_with_no_layer": -0.659}, "r2SCAN": {"vacuum_step_hafnia_less_silica_eV": -0.921, "slab_gap_eV": 4.021, "highest_filled_state_shares": {"O": 0.95, "Si": 0.01, "Hf": 0.04, "Ge": 0.0, "Sr": 0.01}, "lowest_empty_state_shares": {"O": 0.39, "Si": 0.0, "Hf": 0.61, "Ge": 0.0, "Sr": 0.0}, "threshold_shift_V": -0.475, "largest_force_left_eV_per_angstrom": 0.103, "dopants": {"Ge": {"effective_coordination_number": 4.23, "oxygen_bond_angstrom": 1.794, "share_of_its_oxygens_on_Si": 0.0, "share_of_its_oxygens_on_Hf": 0.75}, "Sr": {"effective_coordination_number": 4.96, "oxygen_bond_angstrom": 2.492, "share_of_its_oxygens_on_Si": 0.56, "share_of_its_oxygens_on_Hf": 0.48}}, "Si_O_Si_bridges": 44, "oxygens_on_one_Si": 8, "O_O_bonds": 0}, "structure_from_the_learned_potentials": {"cell_angstrom": [10.5, 10.5, 29.0], "elements": "O O Si O Si O O O O O Si Si O O O O O O O Si O O Si O O O O O Si O O O O Si O Si O Si O O Si O O O Si O O O Si O Si Si Si Si Si O O O O O O O O O Si Si Si Si O Si O Si O O O Hf O O O O O O O Hf Hf O O O O O Hf Hf O O O O O O Hf Hf O O Hf O Hf O O Hf Hf O Hf Hf O O Hf O Hf O O Hf O O O O O O Hf O Hf O O Hf O O O Hf O Hf Hf O O Hf Hf O Ge O Sr O O O Sr Sr O O O Sr O Sr Ge O Sr O", "tags": "111011001000011111000100110010101011101010011011010000000011000001111111212212121112222111212211112111111221122112221222212122221122111211222112111111111111111111", "positions_angstrom": [[10.179, 1.036, 15.021], [10.17, 4.66, 9.441], [1.311, 0.683, 9.295], [2.556, 7.418, 8.672], [0.058, 0.071, 13.698], [8.423, 2.333, 13.622], [2.048, 0.667, 7.845], [3.734, 3.728, 5.911], [1.322, 9.625, 9.79], [0.396, 8.59, 7.627], [4.088, 7.032, 8.321], [5.14, 9.681, 6.792], [4.251, 5.845, 7.234], [1.224, 0.902, 12.821], [4.247, 8.345, 11.488], [9.804, 3.6, 15.523], [0.188, 7.297, 9.818], [1.698, 3.413, 11.986], [7.866, 5.01, 7.522], [4.957, 4.532, 6.595], [5.914, 10.472, 7.994], [8.155, 0.018, 9.372], [1.022, 4.642, 8.485], [4.654, 8.32, 7.531], [8.402, 2.18, 10.907], [6.488, 8.74, 10.156], [7.579, 8.41, 7.823], [7.849, 2.363, 8.261], [9.071, 2.255, 15.096], [9.134, 9.117, 5.75], [5.118, 3.408, 14.341], [1.551, 3.405, 7.573], [7.003, 4.459, 9.84], [1.189, 8.236, 8.975], [6.18, 1.895, 12.368], [10.147, 5.945, 10.472], [7.481, 9.07, 15.899], [7.139, 3.821, 8.341], [3.36, 5.474, 11.969], [9.204, 5.132, 5.379], [2.101, 4.863, 11.316], [6.347, 9.361, 5.717], [3.873, 10.435, 6.119], [2.15, 4.844, 9.651], [5.062, 1.974, 13.611], [7.524, 7.031, 5.636], [6.282, 6.528, 11.664], [10.326, 1.391, 9.213], [2.306, 0.413, 6.261], [2.222, 1.424, 10.42], [7.704, 5.474, 5.973], [7.001, 9.549, 8.817], [0.225, 5.644, 5.767], [2.143, 3.384, 6.031], [7.676, 8.526, 6.197], [5.615, 3.677, 7.812], [6.231, 4.824, 5.567], [2.024, 1.841, 5.528], [4.994, 6.626, 9.544], [9.317, 10.184, 12.833], [0.423, 7.21, 5.311], [0.58, 5.734, 7.36], [1.295, 9.807, 5.595], [1.266, 4.502, 5.202], [0.193, 8.676, 6.035], [5.398, 7.622, 10.747], [7.292, 5.334, 11.155], [8.708, 1.529, 9.446], [8.667, 6.198, 11.022], [7.614, 2.613, 12.268], [7.452, 4.249, 12.334], [2.192, 1.896, 11.984], [9.194, 6.833, 21.963], [4.59, 7.587, 16.671], [7.445, 9.586, 23.737], [5.698, 8.297, 23.357], [3.99, 0.226, 20.125], [2.199, 4.313, 21.774], [3.824, 8.23, 19.691], [3.949, 1.903, 23.796], [1.993, 8.068, 17.861], [5.244, 0.64, 14.515], [5.412, 8.308, 14.052], [9.201, 3.055, 23.361], [0.446, 0.469, 22.263], [5.703, 4.305, 21.777], [0.45, 1.903, 23.79], [3.305, 9.575, 15.524], [0.506, 0.246, 20.166], [2.635, 2.927, 17.882], [9.196, 8.298, 23.356], [9.372, 9.63, 19.682], [3.942, 9.588, 23.731], [7.446, 7.146, 23.784], [5.617, 10.446, 17.932], [5.652, 2.543, 17.997], [4.003, 5.419, 20.12], [8.794, 7.828, 18.901], [7.446, 5.714, 22.257], [7.351, 1.218, 18.086], [7.378, 10.472, 20.015], [7.371, 5.42, 20.016], [5.567, 9.338, 19.686], [2.394, 0.238, 18.056], [2.16, 9.463, 19.56], [3.944, 7.148, 23.783], [3.947, 4.343, 23.729], [2.223, 4.088, 19.542], [3.918, 1.531, 18.463], [0.442, 9.589, 23.728], [3.945, 5.716, 22.257], [0.363, 6.799, 18.497], [3.964, 2.88, 19.997], [7.451, 1.901, 23.798], [3.947, 0.469, 22.269], [0.448, 4.344, 23.725], [3.995, 6.709, 18.323], [5.7, 9.556, 21.779], [2.197, 6.836, 21.959], [5.701, 3.052, 23.364], [2.2, 1.584, 21.975], [0.451, 5.502, 20.17], [5.696, 6.83, 21.967], [2.144, 5.631, 18.219], [2.194, 9.559, 21.773], [9.199, 4.308, 21.774], [2.2, 3.055, 23.359], [5.7, 1.58, 21.982], [1.824, 8.33, 15.824], [5.375, 5.166, 17.998], [9.197, 1.584, 21.977], [7.448, 0.467, 22.27], [0.649, 5.629, 11.72], [9.234, 5.398, 18.246], [7.741, 2.824, 19.31], [2.196, 8.3, 23.353], [0.88, 9.328, 14.335], [5.618, 4.027, 19.591], [0.446, 5.718, 22.252], [7.451, 4.342, 23.732], [9.191, 9.559, 21.777], [9.305, 4.075, 19.714], [5.324, 9.245, 15.71], [0.447, 7.148, 23.779], [8.487, 7.634, 15.902], [2.187, 6.718, 14.863], [0.1, 5.543, 14.289], [7.452, 6.453, 16.804], [0.495, 8.28, 19.832], [6.142, 7.563, 19.002], [0.616, 1.702, 17.358], [3.355, 9.687, 13.108], [10.21, 7.544, 16.538], [7.915, 1.962, 16.252], [8.637, 6.969, 14.307], [4.377, 6.061, 13.914], [3.648, 1.712, 12.695], [6.586, 4.105, 16.139], [7.594, 6.572, 18.587], [9.153, 0.318, 18.104], [7.575, 8.684, 12.906], [0.422, 3.05, 19.376]]}, "structure_after_r2SCAN": {"cell_angstrom": [10.5, 10.5, 29.0], "elements": "O O Si O Si O O O O O Si Si O O O O O O O Si O O Si O O O O O Si O O O O Si O Si O Si O O Si O O O Si O O O Si O Si Si Si Si Si O O O O O O O O O Si Si Si Si O Si O Si O O O Hf O O O O O O O Hf Hf O O O O O Hf Hf O O O O O O Hf Hf O O Hf O Hf O O Hf Hf O Hf Hf O O Hf O Hf O O Hf O O O O O O Hf O Hf O O Hf O O O Hf O Hf Hf O O Hf Hf O Ge O Sr O O O Sr Sr O O O Sr O Sr Ge O Sr O", "tags": "111011001000011111000100110010101011101010011011010000000011000001111111212212121112222111212211112111111221122112221222212122221122111211222112111111111111111111", "positions_angstrom": [[10.357, 0.748, 14.857], [10.196, 4.646, 9.462], [1.329, 0.679, 9.288], [2.556, 7.418, 8.672], [0.298, -0.102, 13.494], [8.705, 2.356, 13.532], [2.048, 0.667, 7.845], [3.734, 3.728, 5.911], [1.332, 9.626, 9.789], [0.396, 8.59, 7.627], [4.088, 7.032, 8.321], [5.14, 9.681, 6.792], [4.251, 5.845, 7.234], [1.454, 0.859, 12.768], [4.184, 8.194, 11.416], [10.293, 3.285, 15.456], [0.189, 7.297, 9.816], [1.752, 3.396, 11.961], [7.866, 5.01, 7.522], [4.957, 4.532, 6.595], [5.914, 10.472, 7.994], [8.16, 0.018, 9.364], [1.022, 4.642, 8.485], [4.654, 8.32, 7.531], [8.511, 2.203, 10.858], [6.484, 8.741, 10.159], [7.579, 8.41, 7.823], [7.849, 2.363, 8.261], [9.391, 2.064, 14.968], [9.134, 9.117, 5.75], [5.264, 3.416, 14.237], [1.551, 3.405, 7.573], [7.04, 4.434, 9.844], [1.189, 8.236, 8.975], [6.373, 1.831, 12.368], [10.215, 5.933, 10.489], [7.815, 8.901, 15.692], [7.139, 3.821, 8.341], [3.513, 5.35, 11.895], [9.204, 5.132, 5.379], [2.201, 4.834, 11.272], [6.347, 9.361, 5.717], [3.873, 10.435, 6.119], [2.186, 4.84, 9.612], [5.197, 1.97, 13.547], [7.524, 7.031, 5.636], [6.336, 6.491, 11.62], [10.349, 1.376, 9.16], [2.306, 0.413, 6.261], [2.281, 1.453, 10.349], [7.704, 5.474, 5.973], [7.001, 9.549, 8.817], [0.225, 5.644, 5.767], [2.143, 3.384, 6.031], [7.676, 8.526, 6.197], [5.615, 3.677, 7.812], [6.231, 4.824, 5.567], [2.024, 1.841, 5.528], [5.061, 6.605, 9.487], [9.588, 10.075, 12.561], [0.423, 7.21, 5.311], [0.58, 5.734, 7.36], [1.295, 9.807, 5.595], [1.266, 4.502, 5.202], [0.193, 8.676, 6.035], [5.422, 7.577, 10.721], [7.356, 5.299, 11.15], [8.74, 1.52, 9.408], [8.73, 6.172, 11.043], [7.774, 2.596, 12.244], [7.532, 4.224, 12.334], [2.334, 1.903, 11.914], [9.602, 6.617, 21.722], [5.032, 7.355, 16.394], [7.852, 9.369, 23.495], [6.105, 8.081, 23.116], [4.392, 0.028, 19.885], [2.606, 4.097, 21.532], [4.22, 8.04, 19.417], [4.356, 1.687, 23.554], [2.356, 7.884, 17.619], [5.326, 0.66, 14.487], [5.757, 8.339, 13.787], [9.608, 2.838, 23.12], [0.854, 0.253, 22.021], [6.11, 4.088, 21.535], [0.858, 1.687, 23.549], [3.606, 9.311, 15.35], [0.907, 0.045, 19.922], [3.042, 2.754, 17.637], [9.603, 8.081, 23.114], [9.77, 9.437, 19.446], [4.349, 9.371, 23.49], [7.853, 6.929, 23.542], [6.0, 10.25, 17.688], [6.046, 2.357, 17.801], [4.4, 5.229, 19.875], [9.196, 7.623, 18.7], [7.854, 5.498, 22.015], [7.736, 1.027, 17.902], [7.774, 10.272, 19.779], [7.776, 5.228, 19.782], [5.957, 9.141, 19.451], [2.793, 0.05, 17.817], [2.552, 9.267, 19.311], [4.351, 6.931, 23.541], [4.354, 4.126, 23.487], [2.623, 3.898, 19.301], [4.307, 1.352, 18.229], [0.85, 9.372, 23.486], [4.352, 5.5, 22.015], [0.751, 6.606, 18.284], [4.347, 2.683, 19.772], [7.858, 1.685, 23.556], [4.355, 0.253, 22.028], [0.856, 4.128, 23.483], [4.392, 6.514, 18.069], [6.108, 9.339, 21.537], [2.605, 6.619, 21.718], [6.108, 2.835, 23.122], [2.607, 1.367, 21.733], [0.854, 5.302, 19.929], [6.104, 6.613, 21.725], [2.547, 5.445, 17.984], [2.602, 9.343, 21.532], [9.606, 4.092, 21.532], [2.607, 2.839, 23.118], [6.107, 1.364, 21.74], [2.044, 8.161, 15.603], [5.776, 4.978, 17.785], [9.605, 1.368, 21.736], [7.856, 0.25, 22.028], [0.773, 5.636, 11.69], [9.648, 5.198, 18.001], [8.132, 2.631, 19.124], [2.603, 8.083, 23.111], [1.169, 9.157, 14.062], [6.016, 3.827, 19.37], [0.853, 5.502, 22.01], [7.859, 4.125, 23.49], [9.598, 9.342, 21.535], [9.715, 3.873, 19.471], [5.637, 9.103, 15.527], [0.854, 6.932, 23.537], [8.816, 7.469, 15.687], [2.437, 6.519, 14.745], [0.421, 5.28, 14.224], [7.842, 6.248, 16.585], [0.891, 8.083, 19.612], [6.546, 7.38, 18.767], [1.021, 1.525, 17.109], [3.614, 9.729, 13.004], [10.531, 7.404, 16.335], [8.209, 1.816, 16.081], [8.987, 6.775, 14.108], [4.616, 6.045, 13.793], [3.821, 1.768, 12.565], [6.882, 3.938, 15.92], [7.99, 6.378, 18.364], [9.543, 0.138, 17.873], [7.945, 8.462, 12.669], [0.829, 2.854, 19.134]]}, "run_times": ["melt and quench of 2 cells with the learned potential PET-MAD, 64 runs (162 atoms): 2,434 to 6,188 s each on 4 vCPUs (AMD EPYC, Intel Xeon).", "r²SCAN relaxation, 128 runs (162 atoms): 106 to 1,242 s each on 16 vCPUs (AMD EPYC, Intel Xeon).", "HSE06 single point, 4 runs (162 atoms): 413 to 866 s each on 16 vCPUs (AMD EPYC, Intel Xeon)."]}